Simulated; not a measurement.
{"formula": "Cs2RbNpCl6", "space_group": "P2_1/c", "property": "effective masses", "method": {"name": "r²SCAN+rVV10 without spin–orbit coupling or phonons, as the bare bands' conductivity masses, averaged over each edge's carriers at 300 K", "program": "The DFT code and BoltzTraP2 26.3.1"}, "notes": ["A carrier's mass is the harmonic mean over directions.", "The distance to the next band is the least at one k-point, among the states within 0.1 eV of the edge.", "A density-of-states mass is that of one band with both spins which would hold as many carriers.", "The moments are held in their order, which a real crystal may have lost at 300 K. Another order, even of nearly the same energy, can halve or double a heavy mass.", "Values are capped at 50 mₑ. A heavier mass is only rough, and the interpolation's noise can make it far too light.", "In reality an actinide's 5f bands are much changed by spin–orbit coupling and by correlation, which are left out, so the figures for any edge that is made of them are only a rough guide.", "Coordinates of k are in the reciprocal axes of the conventional cell.", "The remaining notes are on the crystal's structure and ground state.", "A partly filled 5f shell has several states in r²SCAN, and a calculation can end in one that is up to 0.1 eV per atom above the lowest, with another gap and another ranking of the magnetic orders.", "The ground state's moments on neptunium are the spins alone, without the orbital moments that spin–orbit coupling brings. The real moments on neptunium, and their order, may be quite different, or they may vanish.", "r²SCAN puts the filled 5f levels of neptunium too high and the empty ones too low, so the real gap may be much wider than r²SCAN's, as it was by 1.5 to 2 eV in our tests of three dioxides.", "With spin–orbit coupling a gap in r²SCAN+rVV10 is usually too narrow, so it needn't be nearer the real one than the gap without.", "r²SCAN+rVV10 can choose the wrong magnetic order, or give one to a crystal that really has none."], "caution": "Some of these results are doubtful; see the notes after them.", "values": {"electron_mass_mₑ": "over 50", "electron_masses_by_direction_mₑ": {"at 10° from c": "over 50", "along b": "over 50", "at 10° from the normal to the bc plane": "over 50"}, "electron_density_of_states_mass_mₑ": 17, "effective_density_of_conduction_states_at_300_K_per_cm3": 1.8e+21, "conduction_bottom_at": "zone-boundary point k = (0.5, 0, 0)", "distance_to_the_next_conduction_band_of_its_spin_eV": 0.0, "distance_to_the_conduction_bottom_of_the_other_spin_eV": 0.77, "hole_mass_mₑ": "over 50", "hole_masses_by_direction_mₑ": {"along b": "over 50", "along a": "over 50", "normal to the ab plane": "over 50"}, "hole_density_of_states_mass_mₑ": 16, "effective_density_of_valence_states_at_300_K_per_cm3": 1.6e+21, "valence_top_at": "Γ", "distance_to_the_next_valence_band_of_its_spin_eV": 0.0, "distance_to_the_valence_top_of_the_other_spin_eV": "over 3"}, "structure": {"cell": {"a": 7.676, "b": 8.409, "c": 13.612, "beta": 123.48}, "sites": [["Cs", "4e", 0.2248, 0.0729, 0.7523], ["Rb", "2a", 0, 0, 0], ["Np", "2d", 0.5, 0, 0.5], ["Cl", "4e", 0.1622, 0.1751, 0.4556], ["Cl", "4e", 0.2851, 0.7189, 0.4527], ["Cl", "4e", 0.3602, 0.0324, 0.2679]], "relaxed_in": "r²SCAN+rVV10", "starting_structure": "a calculated one from the Alexandria database"}, "ground_state": {"method": "r²SCAN+rVV10", "program": "dft", "energy_above_hull_meV_per_atom": 29, "magnetic_order": "ferromagnetic", "kind_of_order_is_decided_in_this_method": false}, "notes_on_the_results": {"notes": ["Electrons, whose edge lies at the zone-boundary point k = (0.5, 0, 0): 650 mₑ at 10° from c, 920 along b and 1100 at 10° from the normal to the bc plane, with a harmonic mean of 850. Their density-of-states mass, that of one band with both spins which would hold as many carriers as all their valleys do, is 17.3 mₑ. At the edge's own wavevector, the next band of its spin lies 0.01 eV higher. Among the states within 0.1 eV of the edge, that vertical distance falls to zero. The other spin's edge lies about 0.77 eV higher.", "Holes, whose edge lies at Γ: 97 mₑ along b, 400 along a and 530 normal to the ab plane, with a harmonic mean of 200. Their density-of-states mass, that of one band with both spins which would hold as many carriers as all their valleys do, is 15.8 mₑ. Two bands of one spin meet at the edge, to within 5 meV. The other spin's edge lies about 3.07 eV lower.", "The gap of these bands, 1.90 eV, is well under HSE06's, 3.82, so their edges may be other states than the real ones, or have other shapes.", "A check of the slopes at some points suggests that the interpolation makes the electrons about 12% too heavy.", "The remaining notes are on the crystal's structure and ground state.", "The magnetic order is undecided, since the lowest states are too close to rank with confidence. The spins lie 7.7 Å or more apart and hardly couple, so they would be paramagnetic at all but the lowest temperatures."], "on_the_method": {"known_error": "We have no test on magnets or on bands as narrow as its electrons' and holes', whose masses depend strongly on the functional, and whose real carriers often hop as small polarons."}}, "run_times": {"this_property": ["r²SCAN+rVV10 single point with band energies, 4 runs (20 atoms, 64 k-points, spin-polarised): from 86 s (bands at 40 k-points) to 4.0 min (bands at 320 k-points) on 16 vCPUs (AMD EPYC), summing to 10 min.", "BoltzTraP2, band interpolation and Boltzmann transport (20 atoms, 14 bands, 25 irreducible k-points): 4 s on 4 vCPUs (AMD EPYC).", "Together these used 2.7 vCPU-hours."]}}